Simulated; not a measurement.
{"formula": "GaAlAsP", "space_group": "R3m", "property": "vacancy", "of": {"defect": "Ga vacancy", "charge": 0}, "method": {"name": "r²SCAN supercell, relaxed in a fixed cell", "program": "dft", "known_error": "In 25 pure metals the vacancy's energy was 0.3 eV from the measured one on average and up to 1.1 eV off, and five vacancies other than O's in compounds with a gap were 0.2 to 1.1 eV too low; no alloy or metallic compound was checked, and of magnetic compounds only two oxides, whose O vacancies were 0.3 and 0.9 eV too high."}, "notes": ["It is in a supercell of 64 atoms that repeats every 11.1 Å.", "In the compound the chemical potential of Ga is at most its element's, and wherever it is lower, the vacancy costs less by as much.", "Only the neutral defect was calculated, though in a crystal with a gap a charged one may cost less.", "The remaining notes are on the crystal's structure and ground state.", "The gap in r²SCAN is typically 20 to 30% too narrow, by our tests."], "caution": "Some of these results are doubtful; see the notes after them.", "structure": {"cell": {"a": 3.937, "c": 19.294}, "sites": [["Ga", "3a", 0, 0, 0], ["Al", "3a", 0, 0, 0.4957], ["As", "3a", 0, 0, 0.8729], ["P", "3a", 0, 0, 0.3728]], "relaxed_in": "r²SCAN", "starting_structure": "a calculated one from the Alexandria database"}, "values": {"formation_energy_with_its_atom_put_in_its_element_eV": 4.75, "the_same_with_no_atom_moved_eV": 4.88, "element_as": "α-Ga (space group Cmce)", "change_of_net_moment_muB": null}, "ground_state": {"method": "r²SCAN", "program": "dft", "energy_above_hull_meV_per_atom": 32, "magnetic_order": "none"}, "notes_on_the_results": {"notes": ["The energy with no atom moved is rough, since it adds the gain by relaxing as found on the relaxation's coarser k-points.", "Relaxing moves the nearest atoms: 3 P by 0.01 Å inwards; 1 As by 0.24 Å inwards.", "It has a moment of 2.24 μB. This cell's electrons don't divide between the spins in whole numbers, as a lone defect's would, so its moment is unsure. The crystal's gap in r²SCAN is 1.69 eV, and the vacancy leaves 3.0 empty states about 0.2 eV above the valence band.", "The final run's finer k-points raised the vacancy's energy by 0.20 eV, which is included. A learned potential (PET-OMat) gave DFT its first guess, and found no other low minimum by pushing the atoms around this vacancy. Four further starting structures for DFT had a new bond between two of the vacancy's anions, or one anion moved into the empty site. Those gave no clearly lower form. Also relaxed: the same site from a starting structure with an anion in the empty site, 0.31 eV higher (its largest move is P's 2.43 Å, its shortest new contact is P–P at 2.28 Å and its highest filled level lies about 0.9 eV above the valence band)."]}, "run_times": {"this_property": ["The learned potential PET-OMat, relaxations of a supercell with a vacancy (63 atoms, 1 defect position): 29 s on 16 vCPUs (AMD EPYC).", "r²SCAN relaxation in a fixed cell, 10 runs (4 k-points): from 26 s (63 atoms, spin-polarised, 4 steps) to 65 s (63 atoms, 11 steps) on 16 vCPUs (Intel Xeon), summing to 7.7 min.", "r²SCAN single point, 18 runs (63 atoms, spin-polarised): from 16 s to 77 s (both of those: 4 k-points) on 16 vCPUs, summing to 13 min.", "r²SCAN single point (4 atoms, 432 k-points): 7 s on 4 vCPUs (Intel Xeon 6975P-C).", "r²SCAN single point (4 atoms, 64 k-points): 3 s on 4 vCPUs (Intel Xeon 6975P-C).", "Together these used 5.5 vCPU-hours.", "Its runs, timed or not, include those on the perfect crystal, but not any shared ones behind its element's energy."]}}